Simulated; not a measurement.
{"formula": "Cu4HfSe4", "space_group": "I-42m", "property": "lattice thermal conductivity", "of": {"temperature_K": 600}, "method": {"name": "the phonons' Boltzmann equation with three-phonon, four-phonon and isotope scattering, and wave-like tunnelling between branches, on forces from r²SCAN", "program": "The DFT code, phono3py 4.13 and FourPhonon 1.3, with our own scripts for the force constants", "known_error": "In our tests near 300 K, some in PBEsol, crystals that were too anharmonic for this method or had imaginary modes came out at 0.3 to 4 times the measured value."}, "notes": ["The crystal is taken as perfectly ordered, and any mixing of its elements on one kind of site, as in a solid solution, would usually lower the conductivity, and greatly if their masses differ widely.", "An element's sites are numbered in the order in which the structure lists them.", "Wavevectors q are in the reciprocal axes of the conventional cell.", "The values leave out spin–orbit coupling.", "The remaining notes are on the crystal's structure and ground state.", "r²SCAN puts Cu's and Ag's filled d levels too high, so such a compound's gap is typically 0.6 to 1.1 eV too narrow, and can close."], "caution": "Some of these results are doubtful; see the notes after them.", "structure": {"cell": {"a": 5.704, "c": 11.436}, "sites": [["Cu", "4c", 0, 0.5, 0], ["Cu", "4e", 0, 0, 0.2449], ["Hf", "2a", 0, 0, 0], ["Se", "8i", 0.2446, 0.2446, 0.3729]], "relaxed_in": "r²SCAN", "starting_structure": "a calculated one from the Alexandria database"}, "values": {"conductivity_W_per_m_K": null}, "ground_state": {"method": "r²SCAN", "program": "dft", "energy_above_hull_meV_per_atom": 48, "magnetic_order": "none"}, "notes_on_the_results": {"notes": ["The conductivity isn't settled, since at 600 K the calculated widths of its phonons are on average 10.8% of their frequencies, and we trust this perturbation theory only up to 8%. Without four-phonon scattering, whose calculated rates are unsure once they are so high, the mean width would be 6.2%. The fitted force constants give no imaginary phonon.", "The solution itself came to 1.10 W/(m K), as a mean over directions. That and the figures below may be far off, and count as no values. In our tests, crystals that were too anharmonic mostly came out at 0.4 to 0.9 times their measured conductivities, but CuI at 4 times. The force constants were fitted to the forces in 132 randomly displaced supercells, with Born charges found by perturbation theory with r²SCAN.", "By direction, the solution came to 1.18 W/(m K) in the plane of a and b, and 0.94 along c.", "The heat capacity is 1.98 MJ/(m³ K). In displacements as large as classical thermal motion's, the cubic forces are 29% of the harmonic ones. The strongest bonds set that figure, which says little of a loosely held atom. Over all the modes, most of which carry little heat, the phonons' widths are on average 10.8% of their frequencies, and would be 6.2% without four-phonon scattering. Four-phonon collisions make 18% of the scattering of those that carry the heat.", "Half of the heat is carried by phonons below 28 cm⁻¹, and nine tenths below 65, in a spectrum that reaches 276 and whose widest gap runs from 168 to 240. Half is carried by free paths of over 28 nm, in modes that hold 0.40% of the heat capacity. Half is carried by phonons that are faster than 2.0 km/s, and half by those that live longer than 10 ps. These medians follow whichever modes still carry the heat, so more scattering can raise them.", "By frequency, 28% of the heat is carried below 20 cm⁻¹, and from there, in steps of 10 cm⁻¹, the shares are 23, 20, 11, 5, 5 and 5%, with 3% above 80. By branch, counted from the lowest at each wavevector, the first 6 carry 32, 34, 22, 3, 1 and 6%, and the other 21 together 3%.", "These are the 8 modes with the largest shares of the heat on this mesh of 1,210 wavevectors, each with its number of equivalent wavevectors, its frequency, speed and lifetime, and their joint share: branch 3 at q = (1/11, 0, 0), ×4, 21 cm⁻¹, 3.8 km/s, 33 ps, 6.6%; branch 1 at q = (1/11, 0, 0), ×4, 12 cm⁻¹, 2.1 km/s, 67 ps, 4.2%; branch 1 at q = (1/11, 1/11, 0), ×4, 16 cm⁻¹, 2.0 km/s, 76 ps, 3.6%; branch 2 at q = (1/11, 1/11, 1/5), ×8, 20 cm⁻¹, 2.0 km/s, 41 ps, 3.5%; branch 2 at q = (1/11, 0, 1/5), ×8, 18 cm⁻¹, 2.3 km/s, 27 ps, 3.5%; branch 1 at q = (1/11, 0, 1/5), ×8, 15 cm⁻¹, 1.8 km/s, 33 ps, 2.7%; branch 2 at q = (1/11, 1/11, 0), ×4, 17 cm⁻¹, 2.2 km/s, 48 ps, 2.7%; branch 3 at q = (1/11, 0, 1/5), ×8, 31 cm⁻¹, 3.8 km/s, 7.6 ps, 2.7%. The modes nearest Γ also stand for the longer waves that the mesh misses, so their shares, and those of the lowest frequencies, depend on the mesh. The four-phonon rates are sampled at random, so the lifetime and share of a mode that is scattered mostly that way can be far off.", "It would be 21% higher without four-phonon scattering, the same with one isotope of each element, and the same by relaxation times, which treat every collision as resisting the flow. Tunnelling between modes gives 13% of it, or 0.15 W/(m K), which is left out of the shares of the heat above. Our own correction for the longest sound waves, which phono3py's mesh samples poorly, gives 14% of the conductivity. In grains of 100 nm, whose walls scatter every phonon, it is 0.82 W/(m K), or 75% as much. That includes 0.15 W/(m K) of tunnelling, which was calculated again with the walls' scattering added to the modes' widths. Of the heat in those grains, tunnelling aside, half is carried below 35 cm⁻¹ and nine tenths below 72, and the lowest three branches carry 83%. With tunnelling, the conductivity within such a grain is 0.88 W/(m K) along a, 0.88 along b and 0.71 along c. Tunnelling isn't calculated again for the mean values without four-phonon scattering and with one isotope of each element, but is held at 0.15 W/(m K).", "By the fitted force constants, the lowest optical mode at Γ is 65 cm⁻¹, moving the atoms mostly perpendicular to c, with 61% of its kinetic energy on Cu (31% on Cu2 and 30% on Cu1) and 38% on Se; and the lowest mode of the waves that double the cell, at q = (1/2, 1/2, 0), is 42 cm⁻¹, moving the atoms mostly perpendicular to c, with 52% of its kinetic energy on Cu (52% on Cu1) and 48% on Se. A mode can be low because its atoms are heavy, so these shares needn't show which atom is held most loosely.", "At 600 K its phonons are strongly damped. Heat then also shifts their frequencies, which is left out, and can change the value by a third or more.", "A separate calculation of its harmonic spectrum, by frozen waves, found no imaginary mode at its own wavevectors."]}, "run_times": {"this_property": ["Drawing of randomly displaced supercells: 1 s on 4 vCPUs (Intel Xeon).", "r²SCAN single point, 136 runs: from 16 s (45 atoms, 6 k-points) to 3.3 min (45 atoms, 9 k-points) on 4 vCPUs, summing to 1.7 h.", "r²SCAN DFPT permittivity and Born charges with their ground state (9 atoms, 75 k-points, further k-points of its own for the field's response): 53 s on 4 vCPUs (Intel Xeon 6975P-C).", "phono3py and FourPhonon, phonon Boltzmann transport with three-phonon scattering and randomly sampled four-phonon processes, after a fit of force constants to given forces (9 atoms, 1,210 three-phonon q-points): 5.6 min on 16 vCPUs (AMD EPYC).", "Together these used 8.5 vCPU-hours."]}}